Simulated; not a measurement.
{"formula": "Ti5Co4Zn", "space_group": "P4/mmm", "property": "Bader charges", "method": {"name": "r²SCAN, with Bader's analysis of the density", "program": "our DFT code", "known_error": "In our tests on over 100 crystals, our DFT code's and VASP's mean charges of an element differed by 0.01 e in the median, and by about 0.3 e at most, in perchlorates, where our DFT code's match a calculation with all the electrons."}, "notes": ["Sites are numbered by element in the order of the structure's list, and are given only where an element's atoms differ by 0.05 e or more.", "A Bader charge is not an oxidation state: in a salt it's usually smaller, and in an alloy it also counts how the atoms share the space.", "Our own script averages the atoms' charges, and gives any maximum of the density on a bond between two like atoms of a non-metal or metalloid to those atoms.", "Electrons between the atoms, as in an electride, count as an atom's unless the density has a maximum there.", "The remaining notes are on the crystal's structure and ground state.", "r²SCAN puts the magnetic metals Cr, Fe and Co too low in energy beside many of their compounds, so one that has been made can seem unstable, most of all where that element is among its competing phases.", "r²SCAN can give a metal moments that are too large, or that the real one lacks, and can choose the wrong order."], "structure": {"cell": {"a": 3, "c": 15.26}, "sites": [["Ti", "1a", 0, 0, 0], ["Ti", "2g", 0, 0, 0.1951], ["Ti", "2g", 0, 0, 0.3897], ["Co", "2h", 0.5, 0.5, 0.0973], ["Co", "2h", 0.5, 0.5, 0.2927], ["Zn", "1d", 0.5, 0.5, 0.5]], "relaxed_in": "r²SCAN", "starting_structure": "a calculated one from the Alexandria database"}, "values": {"mean_charges_e": {"Ti": 1.27, "Co": -1.33, "Zn": -1.03}, "charges_of_unlike_sites_e": {"Ti1": 1.32, "Ti2": 1.32, "Ti3": 1.21}, "mean_basin_volumes_Å3": {"Ti": 10.3, "Co": 17.0, "Zn": 18.0}}, "ground_state": {"method": "r²SCAN", "program": "our DFT code", "energy_above_hull_meV_per_atom": 15, "magnetic_order": "antiferromagnetic"}, "run_times": {"this_property": ["Our DFT code, r²SCAN single point with Bader charges (20 atoms, 338 k-points, spin-polarised): 91 s on 16 vCPUs (AMD EPYC)."]}}